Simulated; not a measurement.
{"formula": "Mn3Cr3O8", "space_group": "C2/m", "property": "orbital make-up of the electronic states", "method": {"name": "r²SCAN+U (U = 1.7 eV on Mn and 1 eV on Cr), with Löwdin's projections of the states", "program": "our DFT code", "known_error": "In our tests on eleven compounds of Cr to Ni, VASP's U, which acts on other orbitals than our DFT code's, gave the d states 1 to 9 points more of the valence edge, in one made the lowest empty state another band's, and moved the d states' centre up by up to 0.4 eV and the anion's p down by up to 0.6 in the five where those were compared, while another choice of orbitals often changes a share by 10 to 60% of itself."}, "notes": ["Our DFT code projects the states on free atoms' orbitals, made orthogonal by Löwdin's method, and our own script averages over energy, so counts and shares are approximate.", "A shell's centre is the mean energy of the middle 80% of its filled states, over all its element's atoms, and its marks are the means around their 10% and 90% points. Its count includes its share of the bonds, so a formally empty shell has one too.", "What a shell has below the lowest energy that is counted, as in the 2s bands of N, O and F, is left out, so its count can be short.", "Energies are from the valence-band top, and states are counted down to −12 eV. A shell may have gaps between its marks, so its centre is a mean and needn't be a level. Weight in a distant band can pull a mark far out, and the centre too.", "The U lowers the filled states of the shell that it acts on and raises the empty ones, so these figures depend on its size.", "The shares of the highest filled and the lowest empty state are means over any states that are degenerate with them. Those within 0.3 eV can differ, since a flatter band nearby can outweigh that state.", "The rest of the states lies in shells that aren't named, such as most elements' outer s, or in no orbital, as between the atoms. Most metals' empty p shells aren't projected on, so their neighbours' counts and shares take in part of that weight.", "The remaining notes are on the crystal's structure and ground state.", "In our tests on oxides, the gap in r²SCAN with a U missed measured ones by 0.5 eV on average, and was about as often too wide as too narrow.", "r²SCAN+U can choose the wrong magnetic order, or give one to a crystal that really has none.", "With a U, an order of the d orbitals can distort a crystal far more than it really does."], "caution": "The crystal's structure or ground state is in some doubt; see the notes after the results.", "structure": {"cell": {"a": 10.342, "b": 5.977, "c": 5.905, "beta": 123.6}, "sites": [["Mn", "2a", 0, 0, 0], ["Mn", "4i", 0.3796, 0, 0.1235], ["Cr", "2c", 0, 0, 0.5], ["Cr", "4f", 0.25, 0.25, 0.5], ["O", "4i", 0.2326, 0, 0.7088], ["O", "4i", 0.2538, 0, 0.2843], ["O", "8j", 0.0177, 0.2195, 0.2602]], "relaxed_in": "r²SCAN+U (U = 1.7 eV on Mn and 1 eV on Cr)", "starting_structure": "a calculated one from the Materials Project"}, "values": {"filled_shells": {"Mn 3d": {"electrons_per_atom": 5.1, "centre_eV": -3.2, "lower_mark_eV": -6.0, "upper_mark_eV": -1.0}, "Cr 3d": {"electrons_per_atom": 4.1, "centre_eV": -2.79, "lower_mark_eV": -6.0, "upper_mark_eV": -0.9}, "O 2p": {"electrons_per_atom": 5.1, "centre_eV": -4.34, "lower_mark_eV": -6.3, "upper_mark_eV": -1.7}}, "shares_within_0.3_eV_of_the_valence_band_top_percent": {"O 2p": 50, "Mn 3d": 29, "Cr 3d": 17, "the rest": 4}, "shares_within_0.3_eV_of_the_conduction_band_bottom_percent": {"Mn 3d": 57, "O 2p": 33, "Cr 3d": 3, "the rest": 8}, "shares_of_the_highest_filled_state_percent": {"O 2p": 52, "Mn 3d": 28, "Cr 3d": 16, "the rest": 4}, "shares_of_the_lowest_empty_state_percent": {"Mn 3d": 57, "O 2p": 31, "Cr 3d": 2, "the rest": 11}, "other_spins_edge_below_the_valence_band_top_eV": 0.33, "other_spins_edge_above_the_conduction_band_bottom_eV": 1.31, "top_and_bottom_have_opposite_spins": false}, "ground_state": {"method": "r²SCAN+U", "program": "our DFT code", "energy_above_hull_meV_per_atom": 10, "magnetic_order": "ferrimagnetic"}, "notes_on_the_results": {"notes": ["The remaining notes are on the crystal's structure and ground state.", "The crystal's relaxation began in space group R-3m with 14 atoms in the primitive cell, and didn't keep that symmetry.", "Against the structure on which the magnetic orders were first compared, the lowest one's relaxation strains the crystal by up to 2.2% and shifts atoms by up to 0.12 Å.", "The electrons with a U may settle in several states, and this is the lowest that a search found in this cell."]}, "run_times": {"this_property": ["Our DFT code, r²SCAN+U single point with density of states (14 atoms, 5×5×5 k-mesh, 11×11×11 k-mesh for the density of states, spin-polarised): 57 s on 16 vCPUs (AMD EPYC)."]}}